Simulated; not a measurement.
{"formula": "YPd3", "space_group": "Pm-3m", "property": "relaxed structure and ground state", "method": {"name": "r²SCAN", "program": "dft", "in_general": "The crystal is relaxed with density functional theory in a plane-wave PAW code, using r²SCAN, a meta-GGA functional, with spin. DFT starts from a learned potential's guess (PET-MAD or PET-OMat) where that lies near the starting structure, and from the starting structure too where the guess goes far. A few collinear magnetic orders are tried wherever a moment survives, and the relaxation keeps the starting symmetry unless such an order lowers it. All this is at 0 K, for perfectly ordered crystals, without zero-point energy, spin–orbit coupling, a Hubbard U or long-range dispersion forces."}, "values": {"volume_Å3_per_atom": 17.17, "density_g_per_cm3": 9.87, "formation_energy_eV_per_atom": -0.883, "cohesive_energy_eV_per_atom": 4.99, "band_gap_eV": 0.0, "magnetic_order": "none"}, "structure": {"cell": {"a": 4.095}, "sites": [["Y", "1a", 0, 0, 0], ["Pd", "3c", 0, 0.5, 0.5]], "relaxed_in": "r²SCAN", "starting_structure": "a measured one from the Crystallography Open Database", "before_relaxation": {"space_group": "Pm-3m", "cell": {"a": 4.068}, "sites": [["Y", "1a", 0, 0, 0], ["Pd", "3c", 0, 0.5, 0.5]]}}, "measured": ["Measured at an unlisted temperature: a = 4.068 Å (Loebich and Raub, Journal of the Less-Common Metals 30, 47, 1973; COD 1522384). The relaxed volume is 2.0% larger."], "notes_on_the_results": {"notes": ["Relaxed YPd₃: space group Pm-3m, 4 atoms in the primitive cell, 17.17 Å³ per atom, 9.87 g/cm³", "Neighbours: Y has 12 Pd at 2.90 Å [cuboctahedron]. Pd has 4 Y at 2.90 Å and 8 Pd at 2.90 Å [cuboctahedron].", "Formation energy: −0.883 eV per atom, from hcp Y (space group P6_3/mmc, ferromagnetic in r²SCAN, unlike the real metal; the moments lower it by about 40 meV per atom) and fcc Pd (space group Fm-3m, ferromagnetic in r²SCAN, unlike the real metal; the moments lower it by about 10 meV per atom).", "Magnetism: no moments. No lower state came from starting with parallel spins.", "Band gap (r²SCAN): none, so it is a metal. The density of states at the Fermi level, averaged over about 0.1 eV, is 0.31 per eV per atom."]}, "run_times": {"this_calculation": ["r²SCAN single point, 4 runs (4 atoms): from 4 s (500 k-points, spin-polarised, light settings) to 5 s (500 k-points, light settings) on 4 vCPUs (AMD EPYC), summing to 18 s.", "r²SCAN relaxation, 2 runs (4 atoms): 5 s (9×9×9 k-mesh, 2 steps) and 13 s (3,456 k-points, 5 steps) on 4 vCPUs (AMD EPYC).", "r²SCAN single point with band energies (4 atoms, 686 k-points, bands at 140 k-points): 6 s on 4 vCPUs (AMD EPYC).", "Together these used 2.8 vCPU-minutes."]}}